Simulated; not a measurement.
{"formula": "InCr2Te4", "space_group": "Fd-3m", "property": "magnetocrystalline anisotropy and orbital moments", "method": {"name": "r²SCAN with spin–orbit coupling, by second variation with a local stand-in for r²SCAN's exchange–correlation kernel in the spins' response", "program": "dft", "known_error": "We haven't tested its orbital moments against measurements."}, "notes": ["Orbital moments are means over a site's atoms, within atomic spheres, in second variation, and positive where parallel to the atom's spin.", "The finest k-mesh has 125 points, with 218 empty bands and a smearing of 0.1 eV.", "The remaining notes are on the crystal's structure and ground state.", "r²SCAN+rVV10 can give a metal moments that are too large, or that the real one lacks, and can choose the wrong order."], "values": {"anisotropy_constant_MJ_per_m3": null, "spin_magnetisation_T": 0.39, "orbital_moments_μB": {"spins along a": {"Cr": 0.008, "Te": 0.006}}}, "structure": {"origin_choice": 2, "cell": {"a": 11.738}, "sites": [["In", "8a", 0.125, 0.125, 0.125], ["Cr", "16d", 0.5, 0.5, 0.5], ["Te", "32e", 0.2641, 0.2641, 0.2641]], "relaxed_in": "r²SCAN+rVV10", "starting_structure": "a calculated one from the Alexandria database"}, "ground_state": {"method": "r²SCAN+rVV10", "program": "dft", "energy_above_hull_meV_per_atom": 21, "magnetic_order": "ferromagnetic"}, "notes_on_the_results": {"notes": ["Spin–orbit coupling is added to the collinear state by second variation. In r²SCAN the spin moments within atomic spheres are In 0.05, Cr 3.44, Te −0.13 μB.", "The crystal and its order are cubic, so to second order in the coupling no direction is favoured. The fourth-order constant that is left isn't calculated. In a metal it is usually some hundredths of a MJ/m³, but can be much more where an atom has a large orbital moment."]}, "run_times": {"this_property": ["r²SCAN single point with force-theorem magnetic anisotropy (14 atoms, 5×5×5 k-mesh, spin-polarised): 46 s on 16 vCPUs (AMD EPYC)."]}}